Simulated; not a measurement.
{"formula": "Ag2GaSbSe4", "space_group": "I-4", "property": "spin–orbit splittings at the band edges", "method": {"name": "r²SCAN with spin–orbit coupling", "program": "dft", "known_error": "In our tests on 11 semiconductors with no atom heavier than tellurium, r²SCAN's split-off energies were typically 5% under the measured ones (in Carrier and Wei, arXiv:cond-mat/0403409), while its gaps are usually too narrow, and its spin splittings have had only one test against measurement (Sakano et al., arXiv:1205.3005)."}, "notes": ["The bands, and so the gap, were made self-consistent with spin–orbit coupling, with no atom moved.", "Coordinates of k are in the reciprocal axes of the conventional cell.", "The remaining notes are on the crystal's structure and ground state.", "r²SCAN+rVV10 puts Cu's and Ag's filled d levels too high, so such a compound's gap is typically 0.6 to 1.1 eV too narrow, and can close."], "values": {"r²SCAN_gap_without_the_coupling_eV": 0.99, "r²SCAN_gap_with_the_coupling_eV": 0.92, "valence_top_at": "near k = (0.08, 0.34, 0.01)", "conduction_bottom_at": "zone-boundary point k = (0.5, 0.5, 0)", "valence_spin_splitting_meV": 72, "conduction_spin_splitting_meV": 0, "conduction_spin_splitting_coefficient_α_eV_Å": 0.15}, "structure": {"cell": {"a": 6.054, "c": 11.974}, "sites": [["Ag", "2a", 0, 0, 0], ["Ag", "2c", 0, 0.5, 0.25], ["Ga", "2b", 0, 0, 0.5], ["Sb", "2d", 0, 0.5, 0.75], ["Se", "8g", 0.2224, 0.2441, 0.3869]], "relaxed_in": "r²SCAN+rVV10", "starting_structure": "a calculated one from the Alexandria database"}, "ground_state": {"method": "r²SCAN+rVV10", "program": "dft", "energy_above_hull_meV_per_atom": 125, "magnetic_order": "none"}, "notes_on_the_results": {"notes": ["Without the coupling, neither edge is a threefold level that lies clear of the other bands, so no split-off energy is given.", "Spins at the valence edge: the band's two branches lie 72 meV apart. The edge is a valley away from the k-points at which time reversal makes them meet, so it has no linear coefficient. Of such points the band comes nearest to the edge at the zone-boundary point k = (0.5, 0, 0.5), 179 meV lower, near which its branches part by 2αk, with α of 0.24 eV Å roughly along [1 −3 −2], 0.12 roughly along [3 1 0], and next to nothing at right angles to both.", "Spins at the conduction edge: the band's two branches lie within 1 meV of each other. Near the zone-boundary point k = (0.5, 0.5, 0) they part by 2αk, with a linear coefficient α of 0.15 eV Å roughly along [2 3 0], 0.08 along [0 0 1], and next to nothing at right angles to both. The spins point towards the point or away from it, in a radial pattern. Their component along any one axis makes up at most 76% of their squared length, with each direction of k weighted by its splitting squared. The points that are equivalent to it, or nearly, have other axes, and over them all the share is 38%. Rashba's pattern makes up 0% of the spins' squared length, with the same weights."]}, "run_times": {"this_property": ["r²SCAN single point, 2 runs (8 atoms): 7 s (4×4×4 k-mesh) and 39 s (200 k-points) on 4 vCPUs (AMD EPYC).", "r²SCAN single point with band energies, 3 runs (8 atoms, 4×4×4 k-mesh): from 17 s (bands at 30 k-points) to 20 s (bands at 64 k-points) on 4 vCPUs (AMD EPYC), summing to 55 s.", "r²SCAN+SOC single point with band energies (8 atoms, 4×4×4 k-mesh, with a search for the band edges over many further k-points): 24 s on 16 vCPUs (AMD EPYC).", "Together these used 13 vCPU-minutes."]}}